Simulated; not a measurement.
{"formula": "Rb3UF7", "space_group": "Cm", "property": "refractive index and optical absorption", "method": {"name": "r²SCAN+U by independent particles, moved to HSE06's gap, without excitons, local fields, phonons or spin–orbit coupling", "program": "dft", "known_error": "We have no test on magnets, and in our tests on 54 other crystals with direct gaps over 1.2 eV, it missed the refractive index measured below the gap by 3% on average."}, "notes": ["In a magnet one shift for all transitions is crude, and those within an ion's own shell, which colour many such crystals, are missing. Its magnetic order, with its orbitals, has less symmetry than the given structure, and so adds to any difference between polarisations. Domains, or warmth, would average that part out. With uranium, spin–orbit coupling could lower the edge by anything from almost nothing to about 1.2 eV, and no value from this spectrum is corrected for that. If p, d or f levels of uranium form a band edge, spin–orbit coupling mixes them, which can brighten a weak or forbidden transition, though not one that parity forbids, and can shrink the spread between polarisations. r²SCAN+U misplaces the f levels of uranium, so the transitions from or to them are unreliable.", "Spin–orbit coupling, which is left out, splits a partly filled f shell, and may change the gap and this spectrum markedly.", "The onsets share the error of HSE06's gap. We have no test on such magnets, and in our tests on four magnetic dioxides of actinides HSE06 missed the measured gap by 0.3 eV on average.", "Coordinates of k are in the reciprocal axes of the conventional cell.", "The remaining notes are on the crystal's structure and ground state.", "The ground state's moments on uranium are the spins alone, without the orbital moments that spin–orbit coupling brings. The real moments on uranium, and their order, may be quite different, or they may vanish.", "An order of f orbitals can distort a crystal far more here than it really does.", "In our tests on UO₂, CeO₂ and CeF₃, the gap in r²SCAN+U was about 1 to 3 eV too narrow (against the measured gaps in Chen and Kaltsoyannis, J. Phys. Chem. C 126, 11426, 2022; Lukens et al., Chemical Science, 2023; and Itoh et al., Journal of Luminescence, 2009).", "With spin–orbit coupling a gap in r²SCAN+U is usually too narrow, so it needn't be nearer the real one than the gap without.", "r²SCAN+U can choose the wrong magnetic order, or give one to a crystal that really has none."], "caution": "Some of these results are doubtful; see the notes after them.", "values": {"refractive_index_at_long_wavelengths": 1.44, "electronic_permittivity": 2.06, "refractive_index_at_589_nm": 1.45, "birefringence_at_long_wavelengths": 0.007, "birefringence_at_589_nm": 0.008, "abbe_number": 77, "onset_of_direct_absorption_at_1_per_μm_eV": 6.62, "onset_above_band_gap_eV": 3.02, "onset_of_direct_absorption_at_10_per_μm_eV": 7.64, "direct_absorption_at_589_nm_per_μm": 0, "efficiency_of_an_ideal_solar_cell_0.5_μm_thick_by_direct_absorption_percent": 0.0}, "measured": ["Measured on Rb3UF7 (phase not stated): refractive index 1.438."], "structure": {"cell": {"a": 9.023, "b": 8.674, "c": 7.35, "beta": 124.29}, "sites": [["Rb", "2a", 0, 0, 0], ["Rb", "4b", 0.0048, 0.2638, 0.5189], ["U", "2a", 0.4602, 0, -0.0141], ["F", "2a", 0.1499, 0, 0.7599], ["F", "2a", 0.3653, 0, 0.2087], ["F", "2a", 0.6322, 0, 0.8559], ["F", "4b", 0.1349, 0.3193, 0.2315], ["F", "4b", 0.3736, 0.2174, 0.7832]], "relaxed_in": "r²SCAN+U (U = 1 eV on uranium)", "starting_structure": "a calculated one from the Alexandria database"}, "ground_state": {"method": "r²SCAN+U", "program": "dft", "energy_above_hull_meV_per_atom": 16, "magnetic_order": "ferromagnetic", "kind_of_order_is_decided_in_this_method": false}, "notes_on_the_results": {"notes": ["Every transition is moved up by 1.55 eV, which makes the least direct gap 3.60 eV, as in HSE06. That is also its band gap, to within 0.02 eV.", "The transition across r²SCAN+U's least direct gap, at the zone-boundary point k = (0, 0, 0.5), is forbidden or nearly so: its Kane energy 2|p|²/m is under 0.01 eV. No transition at that point up to 3.0 eV higher has a mean Kane energy of 1 eV.", "Direct absorption that is under 1 per μm, but can still matter in a thick piece, begins at the least direct gap of 3.60 eV.", "Some polarisation reaches 1 per μm at 4.75 eV, but from 4.83 to 6.59 eV none does, and only at 6.73 eV do they all. The first polarisation lies at 40° from a and the last at 41° from b, 16° apart. In between, the strongest absorption falls back to 0.00 per μm, at 4.90 eV.", "Up to 11 eV, the mean ε₂, smoothed by 0.1 eV, has peaks of 0.81 at 8.6 eV and 0.96 at 9.7 eV.", "A weaker band lies below the main absorption, and the onset at 1 per μm may be either's.", "The remaining notes are on the crystal's structure and ground state.", "The magnetic order is undecided, since the lowest states are too close to rank with confidence.", "An order of the f orbitals strains the crystal by up to 1.2% and shifts atoms by up to 0.09 Å, which is averaged out in the structure that is given."]}, "run_times": {"this_property": ["HSE06 single point with band energies, 2 runs (11 atoms, 36 k-points, bands at 7 k-points, spin-polarised): 3.8 to 15 min each on 16 vCPUs.", "PBEsol+U single point, 2 runs (11 atoms, 12 k-points, spin-polarised): 16 to 39 s each on 4 vCPUs (Intel Xeon).", "PBEsol+U search for the lowest filling of the orbitals (11 atoms, 12 k-points, spin-polarised, light settings): 46 s on 4 vCPUs (Intel Xeon).", "r²SCAN+U single point with independent-particle optics, 2 runs (11 atoms, 180 k-points, spin-polarised): 3.5 min (1 k-point for the optics, 31 empty bands) and 5.0 min (58 empty bands, k·p interpolation between the k-points) on 16 vCPUs.", "Together these used 7.3 vCPU-hours."]}}